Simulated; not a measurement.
{"formula": "Ga2TiO5", "space_group": "C2/c", "property": "elastic stiffness", "method": {"name": "r²SCAN, from the stresses under strains of about 1% with the atoms relaxed, at 0 K", "program": "dft", "known_error": "In our tests of r²SCAN on semiconductors and insulators without moments, the bulk modulus was typically 6% from the measured one (167 crystals), and the shear modulus 4%, mostly too high (57)."}, "notes": ["The constants are the independent ones, in Voigt's notation, with x along a and y in the plane of a and b.", "The first three moduli are a polycrystal's, as Hill's means of Reuss's and Voigt's bounds, and they give the sound speeds and the Debye temperature. The hydrostatic bulk modulus is a single crystal's, in the limit of zero pressure. The minimum conductivity is Cahill's estimate of what vibrations alone would carry in the same solid fully disordered, at high temperature, and isn't the crystal's.", "An elastically stable crystal can still have unstable vibrations.", "The remaining notes are on the crystal's structure and ground state.", "The gap in r²SCAN is typically 20 to 30% too narrow, by our tests."], "caution": "The crystal's structure or ground state is in some doubt; see the notes after the results.", "structure": {"cell": {"a": 9.965, "b": 4.98, "c": 6.964, "beta": 110.38}, "sites": [["Ga", "8f", 0.1367, 0.4977, 0.2265], ["Ti", "4a", 0, 0, 0], ["O", "4e", 0, 0.8021, 0.25], ["O", "8f", 0.0855, 0.3348, 0.4497], ["O", "8f", 0.185, 0.1546, 0.1494]], "relaxed_in": "r²SCAN", "starting_structure": "a calculated one from the Alexandria database"}, "values": {"bulk_modulus_GPa": 219, "shear_modulus_GPa": 87.9, "young_modulus_GPa": 233, "poisson_ratio": 0.32, "elastically_stable": true, "elastic_constants_GPa": {"C11": 307, "C12": 172, "C13": 153, "C22": 372, "C23": 159, "C33": 339, "C44": 89.6, "C55": 89.7, "C66": 88.5, "C15": 17.2, "C25": 23.1, "C35": -0.2, "C46": 16.8}, "density_g_per_cm3": 5.48, "hydrostatic_bulk_modulus_GPa": 217, "bulk_modulus_bounds_GPa": [217, 221], "shear_modulus_bounds_GPa": [86.6, 89.2], "universal_anisotropy_index": 0.16, "bulk_over_shear_modulus": 2.49, "young_moduli_along_x_y_z_GPa": [203, 252, 242], "linear_compressibilities_along_x_y_z_per_TPa": [1.84, 1.21, 1.55], "longitudinal_sound_speed_km_per_s": 7.83, "transverse_sound_speed_km_per_s": 4.0, "mean_sound_speed_km_per_s": 4.49, "debye_temperature_K": 617, "minimum_lattice_thermal_conductivity_W_per_m_K": 1.9}, "ground_state": {"method": "r²SCAN", "program": "dft", "energy_above_hull_meV_per_atom": 64, "magnetic_order": "none"}, "notes_on_the_results": {"notes": ["The remaining notes are on the crystal's structure and ground state.", "Another structure of this formula, one from the Materials Project in space group P2_1, lies 24 meV per atom below the crystal."]}, "run_times": {"this_property": ["r²SCAN relaxation in a fixed cell for the elastic constants, 9 runs (16 atoms, 120 k-points): from 8 s (1 step) to 18 s (4 steps) on 16 vCPUs, summing to 1.9 min."]}}